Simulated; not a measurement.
{"formula": "MgP3O9", "space_group": "Cc", "property": "Bader charges", "method": {"name": "r²SCAN, with Bader's analysis of the density", "program": "our DFT code", "known_error": "In our tests on over 100 crystals, our DFT code's and VASP's mean charges of an element differed by 0.01 e in the median, and by about 0.3 e at most, in perchlorates, where our DFT code's match a calculation with all the electrons."}, "notes": ["Sites are numbered by element in the order of the structure's list, and are given only where an element's atoms differ by 0.05 e or more.", "A Bader charge is not an oxidation state: in a salt it's usually smaller, and in an alloy it also counts how the atoms share the space.", "Our own script averages the atoms' charges, and gives any maximum of the density on a bond between two like atoms of a non-metal or metalloid to those atoms.", "The remaining notes are on the crystal's structure and ground state.", "r²SCAN can choose the wrong magnetic order, or give one to a crystal that really has none."], "caution": "The crystal's structure or ground state is in some doubt; see the notes after the results.", "structure": {"cell": {"a": 13.363, "b": 6.677, "c": 9.548, "beta": 129.13}, "sites": [["Mg", "4a", 0, 0.2237, 0], ["P", "4a", 0.138, 0.4147, 0.8259], ["P", "4a", 0.2653, 0.0817, 0.7783], ["P", "4a", 0.3607, 0.4034, 0.6723], ["O", "4a", 0.0462, 0.3297, 0.8459], ["O", "4a", 0.0825, 0.4941, 0.1444], ["O", "4a", 0.1456, 0.0146, 0.1213], ["O", "4a", 0.2257, 0.4183, 0.4703], ["O", "4a", 0.2426, 0.2501, 0.8723], ["O", "4a", 0.3408, 0.1855, 0.7232], ["O", "4a", 0.3558, 0.0696, 0.424], ["O", "4a", 0.3629, 0.4448, 0.2875], ["O", "4a", 0.4684, 0.3861, 0.6674]], "relaxed_in": "r²SCAN", "starting_structure": "a calculated one from the Alexandria database"}, "values": {"mean_charges_e": {"Mg": 1.8, "P": 3.89, "O": -1.5}, "charges_of_unlike_sites_e": {"O1": -1.53, "O2": -1.33, "O3": -1.46, "O4": -1.59, "O5": -1.6, "O6": -1.59, "O7": -1.26, "O8": -1.56, "O9": -1.56}, "mean_basin_volumes_Å3": {"Mg": 4.7, "P": 2.9, "O": 16.7}}, "ground_state": {"method": "r²SCAN", "program": "our DFT code", "energy_above_hull_meV_per_atom": 100, "magnetic_order": "ferromagnetic", "kind_of_order_is_decided_in_this_method": false}, "notes_on_the_results": {"notes": ["The remaining notes are on the crystal's structure and ground state.", "The magnetic order is undecided, since the lowest states are too close to rank with confidence.", "The gap depends on the order: in r²SCAN and on the same k-points, another state, with opposed spins and no net moment, has a gap that is 0.05 eV wider.", "Where a spin is spread over several atoms, as here, the gap in r²SCAN was typically about half of HSE06's in our tests."]}, "run_times": {"this_property": ["Our DFT code, r²SCAN single point with Bader charges (26 atoms, 360 k-points, spin-polarised): 94 s on 16 vCPUs (AMD EPYC)."]}}